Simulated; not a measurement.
{"material": "amorphous SiO₂/largely crystalline HfO₂ with an oxide layer of Nb", "family": "dipole layers between amorphous silica and largely crystalline hafnia", "design": {"dopant": "Nb", "codopant": null, "share": 50}, "added_cations_1e14_per_cm2": {"Nb": 7.26}, "method": "Learned potentials made this structure. NEP89 quenched the two films, and PET-MAD relaxed them, and then, with every mass set to 25 u, melted the middle of the stack at 5000 K, held it at 3200 K for 4.5 ps, cooled it to 1400 K in 9 ps and then to 100 K, and relaxed it. r²SCAN at 500 eV (PAW, Γ point, dipole correction) then relaxed it for up to 12 steps, towards 0.12 eV/Å. Atoms tagged 0 stayed where the potentials put them, and those tagged 2 moved as one body. The undoped stacks' and crystalline oxides' values were calculated beforehand in the DFT code, with the same PAW files. A threshold shift is the vacuum step of a blank, which is the same stack with a layer of HfO₂, less this stack's.", "check_against_measurements": "This method missed its check: for six elements, differences between mean shifts were 0.32 V off, where 0.25 was allowed and predicting no change gives 0.44. That supports a large change's direction, and not its size. The other quantities are unchecked. No measured shift was compared for Nb.", "limits": "There is no silicon channel, gate metal or fixed charge, and the layer was put at the interface by hand. The potentials have no explicit long-range electrostatics. PET-MAD's energies favour large dipoles more than r²SCAN's do, so it probably exaggerates differences between layers. The slab's free faces can set its gap. The melt's height is fixed by an assumed volume for each oxide, which the added thickness mostly repeats.", "note": "This is one small glass. Its step scatters from glass to glass by 0.6 to 1.2 V, depending on the layer, so only the mean of many is a prediction. A state's shares are as the DFT code divides it among the atoms, and another division would give other shares.", "zero_of_the_shifts": "The blank only adds HfO₂ to HfO₂, which should shift nothing, yet its vacuum step lies 0.26 ± 0.05 V from that of the stack with no layer, for an unknown cause. So the zero of these shifts is unsure by about that much, and those from the blank were mostly more negative than the measured ones. This layer's mean shift is negative from the blank and positive from the stack with no layer, so the calculation doesn't show which way it moves a threshold.", "threshold_shift_of_all_cells_V": {"mean": -0.194, "standard_error": 0.054, "cells": 128, "mean_from_the_stack_with_no_layer": 0.071}, "r2SCAN": {"vacuum_step_hafnia_less_silica_eV": -1.56, "slab_gap_eV": 2.952, "highest_filled_state_shares": {"O": 0.93, "Si": 0.02, "Hf": 0.0, "Nb": 0.05}, "lowest_empty_state_shares": {"O": 0.31, "Si": 0.01, "Hf": 0.04, "Nb": 0.64}, "threshold_shift_V": -0.443, "largest_force_left_eV_per_angstrom": 0.073, "dopants": {"Nb": {"effective_coordination_number": 4.42, "oxygen_bond_angstrom": 1.905, "share_of_its_oxygens_on_Si": 0.4, "share_of_its_oxygens_on_Hf": 0.49}}, "Si_O_Si_bridges": 39, "oxygens_on_one_Si": 18, "O_O_bonds": 0}, "structure_from_the_learned_potentials": {"cell_angstrom": [10.5, 10.5, 31.0], "elements": "O O Si O Si Si Si O O O O Si O O O O O O O Si O Si O Si O Si Si O O Si O Si O O O O O Si O O Si O Si Si O O Si O O O O Si Si O O O Si O Si O O O O O O O O Si O Si Si O Hf O O Hf O Hf O O Hf O Hf O O O O O Hf Hf O O Hf O O O O Hf O O Hf O O O O O O O Hf Hf O O O O Hf O Hf O Hf Hf O O Hf Hf Hf O O Hf O O Hf O Hf O O O O Hf O Hf O O O O O O O O Nb O Nb Nb O Nb Nb O O O O O O Nb O O O Nb Nb O O O O O", "tags": "0111000110110110100101010110110110111100010001011111101100011000100111012211111112222121122112112121121111221221212222211222112122222111221121211111111111111111111111111111", "positions_angstrom": [[1.367, 3.552, 9.501], [1.936, 4.042, 12.052], [6.947, 4.856, 9.997], [1.833, 1.701, 21.484], [2.68, 0.043, 7.706], [1.785, 3.06, 8.004], [7.221, 2.867, 6.389], [8.246, 4.42, 17.912], [6.356, 9.828, 12.045], [1.906, 1.447, 7.938], [6.345, 1.506, 10.652], [3.042, 7.119, 12.129], [5.672, 4.278, 9.093], [9.996, 2.334, 11.634], [4.062, 5.884, 12.358], [3.459, 10.0, 9.052], [4.865, 1.516, 12.769], [0.466, 3.497, 7.079], [2.461, 7.602, 9.031], [4.993, 1.929, 16.046], [6.526, 1.433, 5.988], [0.321, 6.875, 18.246], [8.234, 2.994, 7.742], [7.15, 0.078, 10.851], [9.153, 5.465, 7.012], [5.539, 5.3, 12.325], [0.588, 1.406, 12.43], [6.089, 9.77, 7.222], [8.782, 0.135, 11.042], [8.359, 5.691, 16.953], [8.081, 5.749, 9.33], [10.027, 9.576, 11.112], [1.864, 1.586, 11.461], [5.876, 3.805, 6.602], [2.776, 7.697, 13.587], [9.433, 8.324, 12.018], [6.332, 5.923, 11.073], [2.254, 3.02, 10.834], [10.291, 7.312, 8.325], [7.688, 7.738, 7.8], [4.943, 3.433, 7.913], [0.546, 1.863, 13.975], [8.811, 6.591, 8.132], [9.366, 3.856, 6.859], [3.839, 0.305, 6.558], [3.728, 8.212, 11.166], [5.399, 0.698, 6.954], [3.836, 2.75, 10.506], [8.077, 2.49, 16.002], [6.348, 5.406, 13.742], [1.598, 6.535, 11.616], [0.996, 5.285, 12.494], [9.037, 3.582, 11.881], [5.242, 8.067, 9.012], [7.92, 3.769, 10.752], [10.123, 3.42, 20.104], [3.756, 8.474, 9.583], [8.5, 3.417, 5.47], [6.584, 8.789, 8.39], [5.612, 3.267, 15.366], [1.185, 5.703, 14.074], [1.533, 9.385, 7.409], [3.312, 3.668, 7.702], [7.314, 9.8, 9.438], [10.259, 10.405, 16.524], [0.505, 9.265, 9.802], [5.182, 1.82, 8.145], [1.748, 7.145, 14.68], [8.228, 3.172, 13.28], [5.14, 2.308, 11.429], [1.046, 8.33, 8.588], [0.386, 10.284, 12.325], [8.419, 9.614, 23.996], [4.921, 0.55, 25.523], [8.892, 1.061, 18.426], [3.04, 7.286, 21.523], [1.06, 6.737, 21.764], [7.538, 2.571, 18.137], [6.687, 1.262, 19.735], [8.465, 9.39, 21.907], [3.088, 3.428, 21.3], [10.167, 5.482, 23.714], [1.415, 4.363, 24.0], [3.169, 0.226, 23.711], [3.168, 5.474, 23.705], [8.423, 4.264, 21.936], [10.169, 0.231, 23.703], [3.958, 0.078, 19.293], [9.788, 1.537, 15.475], [6.669, 6.95, 25.096], [1.417, 0.548, 25.524], [1.674, 6.005, 18.155], [6.896, 7.806, 21.347], [1.415, 2.99, 25.474], [4.854, 8.478, 17.42], [8.954, 0.085, 14.271], [4.914, 2.992, 25.478], [8.284, 0.157, 20.316], [3.167, 2.948, 23.518], [6.919, 6.491, 19.892], [6.472, 2.643, 21.383], [8.416, 5.802, 25.53], [8.774, 6.915, 21.74], [1.163, 4.09, 21.926], [10.166, 6.62, 19.694], [2.69, 3.185, 19.267], [10.168, 8.205, 23.517], [6.668, 8.203, 23.513], [10.0, 5.29, 21.249], [10.169, 6.952, 25.102], [4.918, 5.8, 25.519], [5.083, 6.895, 21.576], [10.169, 2.955, 23.516], [8.468, 5.078, 15.416], [3.169, 6.947, 25.093], [3.168, 8.2, 23.509], [10.17, 1.698, 25.098], [6.67, 0.231, 23.706], [6.669, 1.696, 25.101], [3.325, 0.166, 21.138], [1.646, 0.648, 18.431], [8.42, 0.549, 25.524], [1.418, 9.614, 23.995], [3.169, 1.697, 25.102], [10.254, 8.265, 21.328], [5.087, 4.171, 21.841], [8.418, 8.244, 25.469], [5.33, 5.422, 20.069], [4.918, 8.242, 25.467], [8.42, 2.99, 25.472], [4.918, 4.359, 23.999], [6.669, 5.478, 23.708], [8.419, 4.366, 24.001], [4.456, 5.797, 18.223], [5.449, 8.522, 14.545], [4.53, 1.822, 21.386], [1.421, 8.242, 25.468], [4.92, 9.613, 23.995], [4.69, 9.496, 21.915], [5.657, 10.178, 18.473], [1.42, 5.801, 25.525], [0.531, 2.655, 16.831], [6.663, 2.952, 23.52], [10.35, 0.624, 20.43], [9.432, 9.075, 19.51], [1.65, 9.308, 21.734], [9.694, 6.575, 17.134], [8.402, 1.695, 21.648], [4.946, 10.208, 13.464], [3.134, 7.926, 19.617], [6.412, 8.236, 16.079], [9.39, 8.838, 13.899], [5.608, 3.727, 12.035], [2.086, 2.333, 17.755], [3.27, 7.121, 17.902], [0.86, 8.433, 18.058], [0.447, 8.146, 14.719], [3.448, 2.255, 16.478], [8.062, 8.004, 14.792], [3.294, 10.017, 13.145], [7.078, 9.688, 16.936], [0.018, 10.178, 18.325], [5.806, 1.665, 17.45], [2.6, 7.149, 16.045], [6.419, 3.7, 19.656], [7.237, 3.961, 14.631], [10.411, 2.25, 21.456], [9.94, 4.915, 12.177], [6.72, 9.246, 19.89], [6.998, 6.572, 16.863], [5.076, 0.573, 15.245], [3.236, 5.398, 20.723]]}, "structure_after_r2SCAN": {"cell_angstrom": [10.5, 10.5, 31.0], "elements": "O O Si O Si Si Si O O O O Si O O O O O O O Si O Si O Si O Si Si O O Si O Si O O O O O Si O O Si O Si Si O O Si O O O O Si Si O O O Si O Si O O O O O O O O Si O Si Si O Hf O O Hf O Hf O O Hf O Hf O O O O O Hf Hf O O Hf O O O O Hf O O Hf O O O O O O O Hf Hf O O O O Hf O Hf O Hf Hf O O Hf Hf Hf O O Hf O O Hf O Hf O O O O Hf O Hf O O O O O O O O Nb O Nb Nb O Nb Nb O O O O O O Nb O O O Nb Nb O O O O O", "tags": "0111000110110110100101010110110110111100010001011111101100011000100111012211111112222121122112112121121111221221212222211222112122222111221121211111111111111111111111111111", "positions_angstrom": [[1.367, 3.552, 9.501], [1.93, 4.026, 12.054], [6.956, 4.842, 9.995], [1.73, 1.543, 21.429], [2.68, 0.043, 7.706], [1.785, 3.06, 8.004], [7.221, 2.867, 6.389], [8.152, 4.332, 17.896], [6.306, 9.8, 12.021], [1.906, 1.447, 7.938], [6.341, 1.495, 10.657], [3.038, 7.088, 12.109], [5.672, 4.278, 9.093], [9.988, 2.304, 11.62], [4.06, 5.85, 12.311], [3.459, 10.0, 9.052], [4.786, 1.479, 12.731], [0.466, 3.497, 7.079], [2.461, 7.602, 9.031], [4.912, 1.887, 16.035], [6.526, 1.433, 5.988], [0.296, 6.8, 18.207], [8.234, 2.994, 7.742], [7.133, 0.059, 10.859], [9.153, 5.465, 7.012], [5.541, 5.27, 12.34], [0.59, 1.391, 12.422], [6.089, 9.77, 7.222], [8.763, 0.097, 11.074], [8.296, 5.608, 16.945], [8.081, 5.749, 9.33], [10.025, 9.558, 11.116], [1.866, 1.58, 11.452], [5.876, 3.805, 6.602], [2.774, 7.648, 13.572], [9.458, 8.288, 12.016], [6.36, 5.886, 11.1], [2.254, 3.016, 10.832], [10.291, 7.312, 8.325], [7.688, 7.738, 7.8], [4.943, 3.433, 7.913], [0.534, 1.841, 13.97], [8.811, 6.591, 8.132], [9.366, 3.856, 6.859], [3.839, 0.305, 6.558], [3.721, 8.203, 11.165], [5.399, 0.698, 6.954], [3.836, 2.765, 10.492], [8.009, 2.415, 15.977], [6.312, 5.373, 13.772], [1.592, 6.514, 11.591], [0.98, 5.269, 12.471], [9.03, 3.553, 11.862], [5.242, 8.067, 9.012], [7.925, 3.736, 10.72], [10.093, 3.268, 20.01], [3.756, 8.474, 9.583], [8.5, 3.417, 5.47], [6.584, 8.789, 8.39], [5.552, 3.228, 15.377], [1.149, 5.684, 14.048], [1.533, 9.385, 7.409], [3.312, 3.668, 7.702], [7.314, 9.8, 9.438], [10.219, 10.364, 16.495], [0.505, 9.265, 9.802], [5.182, 1.82, 8.145], [1.732, 7.112, 14.663], [8.207, 3.157, 13.252], [5.126, 2.291, 11.421], [1.046, 8.33, 8.588], [0.389, 10.271, 12.315], [8.348, 9.409, 23.962], [4.85, 0.344, 25.489], [8.792, 0.959, 18.393], [2.991, 7.107, 21.497], [1.003, 6.582, 21.76], [7.459, 2.468, 18.108], [6.577, 1.088, 19.687], [8.396, 9.215, 21.857], [2.999, 3.251, 21.272], [10.095, 5.277, 23.68], [1.343, 4.158, 23.966], [3.098, 0.021, 23.677], [3.096, 5.268, 23.671], [8.476, 4.038, 21.903], [10.098, 0.026, 23.669], [3.859, -0.088, 19.252], [9.751, 1.505, 15.454], [6.597, 6.744, 25.062], [1.345, 0.343, 25.49], [1.635, 5.916, 18.084], [6.829, 7.632, 21.294], [1.343, 2.785, 25.44], [4.796, 8.357, 17.374], [8.937, 0.059, 14.238], [4.842, 2.786, 25.444], [8.186, -0.011, 20.26], [3.095, 2.742, 23.484], [6.844, 6.324, 19.844], [6.346, 2.421, 21.345], [8.344, 5.596, 25.496], [8.716, 6.741, 21.679], [1.085, 3.918, 21.893], [10.179, 6.538, 19.674], [2.644, 3.078, 19.244], [10.096, 8.0, 23.483], [6.596, 7.998, 23.479], [9.972, 5.159, 21.204], [10.097, 6.747, 25.068], [4.847, 5.595, 25.485], [5.034, 6.7, 21.563], [10.098, 2.75, 23.482], [8.43, 4.999, 15.41], [3.098, 6.741, 25.059], [3.097, 7.994, 23.475], [10.098, 1.493, 25.064], [6.598, 0.025, 23.672], [6.598, 1.491, 25.067], [3.21, -0.019, 21.092], [1.561, 0.608, 18.407], [8.348, 0.343, 25.49], [1.347, 9.408, 23.961], [3.097, 1.491, 25.068], [10.195, 8.123, 21.28], [5.01, 3.975, 21.813], [8.346, 8.038, 25.435], [5.265, 5.247, 20.045], [4.846, 8.036, 25.433], [8.349, 2.785, 25.437], [4.846, 4.153, 23.965], [6.598, 5.273, 23.674], [8.347, 4.16, 23.967], [4.419, 5.641, 18.186], [5.41, 8.491, 14.5], [4.424, 1.626, 21.344], [1.349, 8.037, 25.434], [4.848, 9.407, 23.961], [4.563, 9.291, 21.869], [5.564, 10.059, 18.438], [1.349, 5.596, 25.491], [0.438, 2.651, 16.812], [6.592, 2.746, 23.486], [10.254, 0.472, 20.38], [9.35, 8.949, 19.437], [1.558, 9.143, 21.704], [9.637, 6.483, 17.134], [8.293, 1.517, 21.596], [4.878, 10.179, 13.439], [3.085, 7.77, 19.594], [6.382, 8.169, 16.017], [9.387, 8.812, 13.89], [5.616, 3.691, 12.057], [1.994, 2.286, 17.722], [3.27, 7.001, 17.867], [0.819, 8.361, 18.031], [0.448, 8.134, 14.716], [3.358, 2.195, 16.448], [8.045, 7.978, 14.771], [3.22, 9.986, 13.153], [6.994, 9.628, 16.9], [-0.055, 10.097, 18.299], [5.711, 1.586, 17.435], [2.588, 7.071, 16.02], [6.356, 3.533, 19.658], [7.194, 3.887, 14.629], [10.29, 2.129, 21.4], [9.931, 4.889, 12.141], [6.616, 9.089, 19.855], [6.957, 6.515, 16.832], [5.012, 0.548, 15.203], [3.165, 5.228, 20.707]]}, "run_times": ["melt and quench of 2 cells with the learned potential PET-MAD, 64 runs (172 atoms): 2,460 to 5,323 s each on 4 vCPUs (AMD EPYC, Intel Xeon).", "r²SCAN relaxation, 128 runs (172 atoms): 103 to 619 s each on 16 vCPUs (AMD EPYC, Intel Xeon).", "HSE06 single point, 4 runs (172 atoms): 422 to 573 s each on 16 vCPUs (AMD EPYC)."]}